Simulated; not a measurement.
{"formula": "EuBiW2O9", "space_group": "Pnma", "property": "the gap in a hybrid made for molecules, with unscreened exchange at long range", "method": {"name": "a long-range corrected hybrid, starting from the crystal as relaxed in r²SCAN", "program": "dft", "settings": {"hybrid": "LC-wPBE"}, "run_in": "LC-ωPBE", "as_run": ["The DFT code calculated the crystal as relaxed in r²SCAN, with no atom moved and in its magnetic order, in LC-ωPBE, which has no exact exchange at short range and 100% at long range, on PBE."], "in_general": "CAM-B3LYP (Yanai et al., 2004) and LC-ωPBE (Vydrov and Scuseria, 2006) lack a crystal's screening. Spin–orbit coupling and zero-point motion are left out. Allowing for those, in our tests CAM-B3LYP's gaps were 1 to 3 eV too wide in semiconductors and main-group oxides, and LC-ωPBE's 4 to 5, reaching 5 and 7 with partly filled d shells. CAM-B3LYP was within about 1 eV in alkali halides and alkaline-earth fluorides. The DFT code gives the levels and the moments. Our own scripts find the band edges, taking levels between the k-mesh's points from a like hybrid of shorter range.", "caveats": ["Spin–orbit coupling, which is left out, may narrow this gap. In our tests on 266 insulators with bismuth, pooled over methods from PBE and r²SCAN to hybrids and G₀W₀, it took 0.45 eV off the gap in the median, and up to 1.7."]}, "notes": ["The DFT code calculated the crystal as relaxed in r²SCAN, with no atom moved and in its magnetic order, in LC-ωPBE, which has no exact exchange at short range and 100% at long range, on PBE."], "structure": {"cell": {"a": 32.385, "b": 5.664, "c": 3.994}, "sites": [["Eu", "4c", 0.1671, 0.25, 0.2326], ["Bi", "4c", 0.0274, 0.25, 0.8008], ["W", "4c", 0.2942, 0.25, 0.2965], ["W", "4c", 0.4217, 0.25, 0.7946], ["O", "4c", 0.2404, 0.25, 0.2243], ["O", "4c", 0.298, 0.25, 0.7424], ["O", "4c", 0.4275, 0.25, 0.2406], ["O", "8d", 0.0284, 0.5225, 0.234], ["O", "8d", 0.1117, 0.5036, 0.2334], ["O", "8d", 0.1784, 0.0243, 0.729]], "relaxed_in": "r²SCAN", "starting_structure": "a measured one from the Crystallography Open Database"}, "values": {"band_gap_by_LC-ωPBE_in_eV": 7.89}, "notes_on_the_results": {"notes": ["Band gap (LC-ωPBE): 7.89 eV, indirect, from a point near k = (0.17, 0.3, 0) to a point near k = (0, 0, 0.2). Both edges belong to the majority spin. The least direct gap within one spin is 7.91 eV, at a point near k = (0.17, 0.3, 0). Spin–orbit coupling, which is left out, may narrow this gap. In our tests on 266 insulators with bismuth, pooled over methods from PBE and r²SCAN to hybrids and G₀W₀, it took 0.45 eV off the gap in the median, and up to 1.7. r²SCAN's own gap is 0.35 eV, from a point near k = (0.17, 0.37, 0.5) to a point near k = (0, 0.28, 0.06), and its least direct gap within one spin is 0.41 eV. Here k is in the reciprocal axes of the conventional cell.", "Moments in LC-ωPBE: Eu 5.86 (5.93 before) μB, with a net moment of 6.00 μB per formula unit."]}, "run_times": {"this_calculation": ["LC-ωPBE single point (52 atoms, 15 k-points, spin-polarised): 15 min on 32 vCPUs (AMD EPYC).", "The DFT code, double-range-separated hybrid single point with band energies (52 atoms, 15 k-points, bands at 3 k-points, spin-polarised): 19 min on 32 vCPUs (AMD EPYC).", "Together these used 18 vCPU-hours."]}}